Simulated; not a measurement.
{"formula": "CsIOF4", "space_group": "Pnma", "property": "Seebeck coefficient against doping and temperature", "of": {"carriers": "holes"}, "method": {"name": "Boltzmann equation at a constant relaxation time, on r²SCAN's bands with spin–orbit coupling", "program": "The DFT code and BoltzTraP2 26.3.1", "known_error": "In our only tests with gaps over 1 eV in r²SCAN, on three oxides and TiCoSb, whose gaps reach 2.2 eV, it fell short of all 14 measured coefficients, typically by a third. Our checks add no k-points between the lines that a note describes, so a value can occasionally be off by several times what they show, above all where many bands cross near an edge, as in a supercell."}, "notes": ["Each mass is that of one parabolic band with as many holes and the same conductivity or Seebeck coefficient.", "The values without an axis are for grains of all orientations side by side.", "While one sign of carrier conducts, the coefficient depends on how the relaxation time changes with energy, and not on its length. The second set of values has scattering in proportion to the density of states, which in doped crystals missed measurements by more, nearly always falling short, and sometimes had the wrong sign.", "Doping only moves the Fermi level in the static crystal's bands, which is crude at 10²¹ per cm³. Phonon drag and polarons are left out, and whether the crystal can be so doped or so heated isn't calculated.", "The remaining notes are on the crystal's structure and ground state.", "The gap of a halide in r²SCAN is typically 25 to 35% too narrow, by our tests.", "With spin–orbit coupling a gap in r²SCAN is usually too narrow, so it needn't be nearer the real one than the gap without."], "caution": "Some of these results are doubtful; see the notes after them.", "values": {"net_doping_per_cm3": [1e+18, 1e+19, 1e+20, 1e+21], "seebeck_coefficient_microvolt_per_K": {"300 K": [784, 586, 387, 189], "600 K": [857, 659, 460, 263], "900 K": [896, 697, 499, 301]}, "seebeck_coefficient_with_scattering_by_density_of_states_microvolt_per_K": {"300 K": [755, 557, 358, 155], "600 K": [848, 649, 451, 256], "900 K": [931, 733, 535, 340]}, "seebeck_coefficient_by_axis_microvolt_per_K": {"a": {"300 K": [811, 612, 414, 214], "600 K": [875, 677, 478, 281], "900 K": [912, 713, 515, 317]}, "b": {"300 K": [768, 569, 371, 172], "600 K": [839, 640, 442, 244], "900 K": [875, 677, 478, 280]}, "c": {"300 K": [null, null, null, null], "600 K": [null, null, null, null], "900 K": [null, null, null, null]}}, "conductivity_over_relaxation_time_1e18_per_ohm_m_s": {"300 K": [0.0016, 0.016, 0.16, 1.4], "600 K": [0.00076, 0.0075, 0.075, 0.7], "900 K": [0.0005, 0.005, 0.049, 0.48]}, "conductivity_over_relaxation_time_by_axis_1e18_per_ohm_m_s": {"a": {"300 K": [0.0016, 0.016, 0.15, 1.5], "600 K": [0.00087, 0.0087, 0.087, 0.83], "900 K": [0.00062, 0.0062, 0.062, 0.6]}, "b": {"300 K": [0.003, 0.03, 0.3, 2.6], "600 K": [0.0012, 0.012, 0.12, 1.1], "900 K": [0.00074, 0.0074, 0.074, 0.7]}, "c": {"300 K": [null, null, null, null], "600 K": [null, null, null, null], "900 K": [null, null, null, null]}}, "fermi_level_below_the_valence_band_top_eV": {"300 K": [-0.2, -0.14, -0.08, -0.01], "600 K": [-0.45, -0.33, -0.21, -0.08], "900 K": [-0.71, -0.53, -0.35, -0.17]}, "conductivity_mass_in_electron_masses": {"300 K": [18, 18, 18, 20], "600 K": [37, 37, 38, 40], "900 K": [57, 57, 57, 59]}, "seebeck_mass_in_electron_masses": {"300 K": [9.5, 9.5, 9.4, 8.8], "600 K": [8.4, 8.3, 8.3, 8.1], "900 K": [7.5, 7.5, 7.5, 7.4]}, "highest_power_factor_over_relaxation_time_1e10_W_per_m_K2_s": {"300 K": 5.1, "600 K": 4.9, "900 K": 4.3}, "doping_at_that_power_factor_per_cm3": {"300 K": 1e+21, "600 K": 1e+21, "900 K": 1e+21}, "seebeck_coefficient_at_that_power_factor_microvolt_per_K": {"300 K": 189, "600 K": 263, "900 K": 301}, "gap_of_these_bands_eV": 5.49}, "structure": {"cell": {"a": 6.166, "b": 6.057, "c": 15.399}, "sites": [["Cs", "4c", 0.2147, 0.25, 0.102], ["I", "4c", 0.2278, 0.25, 0.8378], ["O", "4c", 0.4877, 0.25, 0.6012], ["F", "8d", 0.098, 0.0162, 0.7613], ["F", "8d", 0.1529, 0.5207, 0.4159]], "relaxed_in": "r²SCAN", "starting_structure": "a measured one from the Crystallography Open Database"}, "ground_state": {"method": "r²SCAN", "program": "dft", "energy_above_hull_meV_per_atom": 0, "magnetic_order": "none"}, "notes_on_the_results": {"notes": ["The holes are so heavy that they may hop rather than move in bands, which the calculation assumes.", "The bands have a gap of 5.49 eV, against a gap of 5.65 eV without spin–orbit coupling.", "The sums count the calculated bands' states within 1.2 eV of the band edges, with BoltzTraP2's limit on the Fermi function's argument (fd._FD_XMAX) set to 60. For the second set, our script finds the mean squared velocity at each energy in bins of 0.005 meV, on up to eight randomly shifted k-meshes.", "BoltzTraP2 interpolated the bands from 225 k-points that symmetry leaves distinct, and misses further points near the edges by about 1 meV. The crystal's lattice planes lie up to 15.4 Å apart, so each k-point near a band edge was put on a line of 16 across the zone, at right angles to those planes. As a check, the sums were repeated with lines of half as many, and with a Fourier series that is smoother from one line to the next, each time with other random shifts. That changes the given tables of Seebeck coefficients and conductivities by 2% or less, with a coefficient's size taken as at least 86 μV/K and at most 500. Any that it changes by over 5%, or doesn't give, is null, as is an axis's coefficient wherever its conductivity is. So is any mass or power factor that rests on one, or itself changes by over 10%, or whose best doping isn't settled.", "The highest power factor is sought among the dopings of 10¹⁷ to 10²¹ per cm³ that give the coefficient the carriers' own sign, and leave the Fermi level within 0.5 eV of the gap. At 300, 600 and 900 K it is still rising at one of those limits."]}, "run_times": {"this_property": ["r²SCAN+SOC single point with band energies, 2 runs (28 atoms, 18 k-points): 35 s (bands at 24 k-points) and 81 s (bands at 48 k-points) on 16 vCPUs (Intel Xeon).", "r²SCAN+SOC single point with band energies, 2 runs (28 atoms, 18 k-points): 97 s (bands at 96 k-points) and 2.4 min (bands at 95 k-points) on 16 vCPUs (Intel Xeon).", "BoltzTraP2, band interpolation and Boltzmann transport, 3 runs (28 atoms, 20 bands): from 20 s (125 irreducible k-points) to 28 s (225 irreducible k-points) on 4 vCPUs (AMD EPYC), summing to 72 s.", "Together these used 99 vCPU-minutes."]}}